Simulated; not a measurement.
{"formula": "Ca2TiMoO6", "space_group": "P2_1/c", "property": "orbital make-up of the electronic states", "method": {"name": "r²SCAN+U (U = 1.4 eV on Ti and 2.7 eV on Mo), with Löwdin's projections of the states", "program": "our DFT code", "known_error": "In our tests on eleven compounds of Cr to Ni, VASP's U, which acts on other orbitals than our DFT code's, gave the d states 1 to 9 points more of the valence edge, in one made the lowest empty state another band's, and moved the d states' centre up by up to 0.4 eV and the anion's p down by up to 0.6 in the five where those were compared, while another choice of orbitals often changes a share by 10 to 60% of itself."}, "notes": ["Our DFT code projects the states on free atoms' orbitals, made orthogonal by Löwdin's method, and our own script averages over energy, so counts and shares are approximate.", "A shell's centre is the mean energy of the middle 80% of its filled states, over all its element's atoms, and its marks are the means around their 10% and 90% points. Its count includes its share of the bonds, so a formally empty shell has one too.", "What a shell has below the lowest energy that is counted, as in the 2s bands of N, O and F, is left out, so its count can be short.", "Energies are from the valence-band top, and states are counted down to −12 eV. A shell may have gaps between its marks, so its centre is a mean and needn't be a level. Weight in a distant band can pull a mark far out, and the centre too.", "The U lowers the filled states of the shell that it acts on and raises the empty ones, so these figures depend on its size.", "The shares of the highest filled and the lowest empty state are means over any states that are degenerate with them. Those within 0.3 eV can differ, since a flatter band nearby can outweigh that state.", "The rest of the states lies in shells that aren't named, such as most elements' outer s, or in no orbital, as between the atoms. Most metals' empty p shells aren't projected on, so their neighbours' counts and shares take in part of that weight.", "The empty d shell of Ca is projected on for the shares, and not for the counts.", "The d shell of Ca is wide enough to take in part of the neighbours' states, so its weight in the filled states can be too high.", "The remaining notes are on the crystal's structure and ground state.", "The gap in r²SCAN+U may be too narrow, but a U on Mo or W can also open a gap in a crystal that is really a metal.", "r²SCAN+U can choose the wrong magnetic order, or give one to a crystal that really has none."], "caution": "The crystal's structure or ground state is in some doubt; see the notes after the results.", "structure": {"cell": {"a": 5.43, "b": 5.557, "c": 9.441, "beta": 125.55}, "sites": [["Ca", "4e", 0.2624, 0.048, 0.7489], ["Ti", "2a", 0, 0, 0], ["Mo", "2d", 0.5, 0, 0.5], ["O", "4e", 0.1597, 0.0254, 0.2476], ["O", "4e", 0.2448, 0.7167, 0.0489], ["O", "4e", 0.3388, 0.2065, 0.0454]], "relaxed_in": "r²SCAN+U (U = 1.4 eV on Ti and 2.7 eV on Mo)", "starting_structure": "a guess, made by putting other elements into a known structure and scaling its cell"}, "values": {"filled_shells": {"Ti 3d": {"electrons_per_atom": 1.9, "centre_eV": -4.54, "lower_mark_eV": -5.9, "upper_mark_eV": -2.1}, "Mo 4d": {"electrons_per_atom": 3.8, "centre_eV": -4.01, "lower_mark_eV": -6.1, "upper_mark_eV": -0.1}, "O 2p": {"electrons_per_atom": 5.1, "centre_eV": -3.68, "lower_mark_eV": -5.7, "upper_mark_eV": -2.1}}, "shares_within_0.3_eV_of_the_valence_band_top_percent": {"Mo 4d": 49, "O 2p": 42, "Ti 3d": 5, "Ca 3d": 2, "the rest": 3}, "shares_within_0.3_eV_of_the_conduction_band_bottom_percent": {"Mo 4d": 55, "Ti 3d": 28, "O 2p": 14, "Ca 3d": 2, "the rest": 1}, "shares_of_the_highest_filled_state_percent": {"Mo 4d": 51, "O 2p": 43, "Ca 3d": 3, "the rest": 3}, "shares_of_the_lowest_empty_state_percent": {"Mo 4d": 55, "Ti 3d": 34, "O 2p": 8, "Ca 3d": 2, "the rest": 1}}, "ground_state": {"method": "r²SCAN+U", "program": "our DFT code", "energy_above_hull_meV_per_atom": 4, "magnetic_order": "antiferromagnetic"}, "notes_on_the_results": {"notes": ["The remaining notes are on the crystal's structure and ground state.", "The electrons with a U may settle in several states, and this is the lowest that a search found in this cell."]}, "run_times": {"this_property": ["Our DFT code, r²SCAN+U single point with density of states, 2 runs (40 atoms, 4×4×4 k-mesh, 392-point k-mesh for the density of states, spin-polarised): 4.6 to 7.4 min each on 16 vCPUs (Intel Xeon).", "Of these, the runs added for the analysis of the shells (methods run: r²SCAN+U) used 73 vCPU-minutes.", "Of these, the runs added for the analysis of the band edges (methods run: r²SCAN+U) used 2.0 vCPU-hours.", "A calculation may also rest on runs that weren't added for it."]}}